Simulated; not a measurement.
{"formula": "Rb2CoTiS4", "space_group": "Fddd", "property": "effective masses", "method": {"name": "r²SCAN+rVV10 without spin–orbit coupling or phonons, as the bare bands' conductivity masses, averaged over each edge's carriers at 300 K", "program": "The DFT code and BoltzTraP2 26.3.1", "known_error": "We have no test on magnets or on bands as narrow as its holes', whose masses depend strongly on the functional, and whose real carriers often hop as small polarons."}, "notes": ["A carrier's mass is the harmonic mean over directions.", "The distance to the next band is the least at one k-point, among the states within 0.1 eV of the edge.", "The masses are averaged over magnetic domains.", "The moments are held in their order, which a real crystal may have lost at 300 K. Another order, even of nearly the same energy, can halve or double a heavy mass.", "Values are capped at 50 mₑ. A heavier mass is only rough, and the interpolation's noise can make it far too light.", "The remaining notes are on the crystal's structure and ground state.", "Without a U, the gap in r²SCAN+rVV10 of a compound with moments on an open d shell can be several times too narrow.", "r²SCAN+rVV10 can choose the wrong magnetic order, or give one to a crystal that really has none."], "caution": "Some of these results are doubtful; see the notes after them.", "structure": {"origin_choice": 2, "cell": {"a": 5.598, "b": 13.178, "c": 23.651}, "sites": [["Rb", "16g", 0.125, 0.125, 0.448], ["Co", "8a", 0.125, 0.125, 0.125], ["Ti", "8b", 0.125, 0.125, 0.625], ["S", "32h", 0.1275, 0.2782, 0.3223]], "relaxed_in": "r²SCAN+rVV10", "starting_structure": "a calculated one from the Alexandria database"}, "values": {"electron_mass_mₑ": 2.3, "electron_masses_by_direction_mₑ": {"along a": 0.76, "along c": "over 50", "along b": "over 50"}, "electron_density_of_states_mass_mₑ": 6.5, "effective_density_of_conduction_states_at_300_K_per_cm3": 4.2e+20, "distance_to_the_next_conduction_band_of_its_spin_eV": 0.0, "hole_mass_mₑ": 4.4, "hole_masses_by_direction_mₑ": {"along a": 1.9, "along b": 8.9, "along c": 37}, "hole_density_of_states_mass_mₑ": 5.9, "effective_density_of_valence_states_at_300_K_per_cm3": 3.6e+20, "distance_to_the_next_valence_band_of_its_spin_eV": 0.0}, "ground_state": {"method": "r²SCAN+rVV10", "program": "dft", "energy_above_hull_meV_per_atom": 0, "magnetic_order": "antiferromagnetic"}, "notes_on_the_results": {"notes": ["Electrons: 0.76 mₑ along a, 380 along c and 73000 along b, with a harmonic mean of 2.27. Their density-of-states mass, with all bands and valleys, is 6.51 mₑ. At the edge's own wavevector, the next band of its spin lies 0.01 eV higher. Among the states within 0.1 eV of the edge, that vertical distance falls to zero.", "HSE06 puts a band edge in another valley, so the masses may differ from these.", "The gap of these bands, 1.24 eV, is well under HSE06's, 2.83, but HSE06 can overstate the gaps of such compounds, so either may be the nearer.", "The magnetic cell is twice as large as the crystal's primitive cell. That folds the bands, so the next band can be the same one, brought from another wavevector."]}, "run_times": {"this_property": ["r²SCAN+rVV10 single point with band energies, 6 runs (32 atoms, 60 k-points, spin-polarised): from 69 s (bands at 34 k-points) to 7.5 min (bands at 320 k-points) on 16 vCPUs (Intel Xeon), summing to 23 min.", "BoltzTraP2, band interpolation and Boltzmann transport (32 atoms, 20 bands, 441 irreducible k-points): 7 s on 4 vCPUs (AMD EPYC).", "Together these used 6.1 vCPU-hours."]}}